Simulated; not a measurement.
{"formula": "GdYI6", "space_group": "C2", "property": "band gap", "method": {"name": "HSE06, without phonons or spin–orbit coupling, but for the values that name the coupling", "program": "dft", "known_error": "In our tests on 150 semiconductors to which it gave 1 to 4 eV, HSE06 missed the measured gap by 0.3 eV on average, and was up to about 1 eV too narrow in ionic ones."}, "notes": ["The least direct gap is taken within one spin.", "That is with the moments along c, and is only an estimate, since a magnet's band edges may be other states in the two methods.", "Coordinates of k are in the reciprocal axes of the conventional cell.", "The remaining notes are on the crystal's structure and ground state.", "r²SCAN+rVV10 can choose the wrong magnetic order, or give one to a crystal that really has none."], "caution": "The crystal's structure or ground state is in some doubt; see the notes after the results.", "structure": {"cell": {"a": 7.535, "b": 13.038, "c": 7.435, "beta": 109.68}, "sites": [["Gd", "2a", 0, 0, 0], ["Y", "2a", 0, 0.6669, 0], ["I", "4c", 0.2401, 0.8322, 0.254], ["I", "4c", 0.2447, 0.6636, 0.7504], ["I", "4c", 0.2483, 0.0048, 0.7499]], "relaxed_in": "r²SCAN+rVV10", "starting_structure": "a calculated one from the Open Quantum Materials Database"}, "values": {"band_gap_eV": 3.36, "gap_type": "indirect, but nearly direct", "valence_top_at": "Γ", "conduction_bottom_at": "zone-boundary point k = (0, 1, 0)", "least_direct_gap_eV": 3.39, "least_direct_gap_at": "zone-boundary point k = (0, 1, 0)", "band_gap_with_spin_orbit_eV": 2.9}, "ground_state": {"method": "r²SCAN+rVV10", "program": "dft", "energy_above_hull_meV_per_atom": 3, "band_gap_eV": 2.51, "band_gap_with_spin_orbit_eV": 2.04, "magnetic_order": "ferromagnetic", "kind_of_order_is_decided_in_this_method": false}, "notes_on_the_results": {"notes": ["Both edges belong to the majority spin.", "The gap with spin–orbit coupling is HSE06's, less the 0.46 eV that the coupling takes from the gap in r²SCAN+rVV10 on this structure.", "The remaining notes are on the crystal's structure and ground state.", "The magnetic order is undecided, since the lowest states are too close to rank with confidence. The spins lie 7.4 Å or more apart and hardly couple, so they would be paramagnetic at all but the lowest temperatures."]}, "run_times": {"this_property": ["HSE06 single point with band energies (8 atoms, 3×3×3 k-mesh, bands at 5 k-points, spin-polarised): 59 s on 16 vCPUs (Intel Xeon)."]}}